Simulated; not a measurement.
{"material": "amorphous SiO₂/largely crystalline HfO₂ with an oxide layer of 50% B and 50% Y", "family": "dipole layers between amorphous silica and largely crystalline hafnia", "design": {"dopant": "B", "codopant": "Y", "share": 50}, "added_cations_1e14_per_cm2": {"B": 3.63, "Y": 3.63}, "method": "Learned potentials made this structure. NEP89 quenched the two films, and PET-MAD relaxed them, and then, with every mass set to 25 u, melted the middle of the stack at 5000 K, held it at 3200 K for 4.5 ps, cooled it to 1400 K in 9 ps and then to 100 K, and relaxed it. r²SCAN at 500 eV (PAW, Γ point, dipole correction) then relaxed it for up to 12 steps, towards 0.12 eV/Å. Atoms tagged 0 stayed where the potentials put them, and those tagged 2 moved as one body. The undoped stacks' and crystalline oxides' values were calculated beforehand in the DFT code, with the same PAW files. A threshold shift is the vacuum step of a blank, which is the same stack with a layer of HfO₂, less this stack's.", "check_against_measurements": "This method missed its check: for six elements, differences between mean shifts were 0.32 V off, where 0.25 was allowed and predicting no change gives 0.44. That supports a large change's direction, and not its size. The other quantities are unchecked. No measured shift was compared for B. Measured with Y alone, in other stacks: −0.14 V for 0.1 nm of its oxide, and −0.22 V for 0.7 nm (Zheng et al., IEEE Transactions on Electron Devices, 2022).", "limits": "There is no silicon channel, gate metal or fixed charge, and the layer was put at the interface by hand. The potentials have no explicit long-range electrostatics. PET-MAD's energies favour large dipoles more than r²SCAN's do, so it probably exaggerates differences between layers. The slab's free faces can set its gap. The melt's height is fixed by an assumed volume for each oxide, which the added thickness mostly repeats.", "note": "This is one small glass. Its step scatters from glass to glass by 0.6 to 1.2 V, depending on the layer, so only the mean of many is a prediction. A state's shares are as the DFT code divides it among the atoms, and another division would give other shares.", "zero_of_the_shifts": "The blank only adds HfO₂ to HfO₂, which should shift nothing, yet its vacuum step lies 0.26 ± 0.05 V from that of the stack with no layer, for an unknown cause. So the zero of these shifts is unsure by about that much, and those from the blank were mostly more negative than the measured ones. This layer's mean shift is negative from the blank and positive from the stack with no layer, so the calculation doesn't show which way it moves a threshold.", "threshold_shift_of_all_cells_V": {"mean": -0.194, "standard_error": 0.08, "cells": 128, "mean_from_the_stack_with_no_layer": 0.071}, "r2SCAN": {"vacuum_step_hafnia_less_silica_eV": -1.731, "slab_gap_eV": 4.225, "highest_filled_state_shares": {"Si": 0.01, "O": 0.94, "Hf": 0.01, "Y": 0.01, "B": 0.03}, "lowest_empty_state_shares": {"Si": 0.0, "O": 0.39, "Hf": 0.61, "Y": 0.0, "B": 0.0}, "threshold_shift_V": -0.351, "largest_force_left_eV_per_angstrom": 0.084, "dopants": {"B": {"effective_coordination_number": 2.92, "oxygen_bond_angstrom": 1.369, "share_of_its_oxygens_on_Si": 0.3, "share_of_its_oxygens_on_Hf": 0.4}, "Y": {"effective_coordination_number": 4.96, "oxygen_bond_angstrom": 2.253, "share_of_its_oxygens_on_Si": 0.41, "share_of_its_oxygens_on_Hf": 0.53}}, "Si_O_Si_bridges": 44, "oxygens_on_one_Si": 9, "O_O_bonds": 0}, "structure_from_the_learned_potentials": {"cell_angstrom": [10.5, 10.5, 29.0], "elements": "Si Si Si O O Si O Si O O O O O Si O Si O Si O O O Si O O Si O O O O O Si Si Si O Si Si O Si O O O O Si O Si O O O O O Si Si O O O Si Si O O O Si O O Si O O O O O O O O Hf O O O Hf O O O O O O O O O O O Hf Hf O O O O Hf O Hf Hf Hf Hf Hf O O O O Hf O Hf O Hf Hf O O O O Hf O O Hf O Hf Hf Hf O O Hf Hf O Hf Hf O O O O Hf O O O O O O O O O Y O O O Y B B O O Y O O O B O O Y O B O", "tags": "10000010011110101010001000001111110011000001101000111111111011110110100012221221221222211111122111212121121212221121112221122111221221211122122111111111111111111111", "positions_angstrom": [[7.561, 6.316, 11.508], [4.351, 6.326, 8.876], [2.448, 8.462, 8.027], [2.838, 4.144, 6.187], [7.627, 9.33, 5.329], [5.653, 1.527, 7.776], [5.209, 0.671, 9.084], [7.677, 0.293, 6.023], [6.146, 0.677, 6.457], [2.145, 3.194, 14.585], [0.077, 6.439, 18.113], [1.343, 2.364, 9.591], [6.624, 7.541, 12.036], [7.079, 5.138, 6.129], [8.639, 10.008, 11.893], [1.261, 4.443, 6.436], [3.784, 6.218, 10.404], [0.442, 7.311, 6.377], [4.711, 9.072, 10.786], [1.574, 8.473, 6.643], [0.241, 3.421, 5.635], [9.214, 2.897, 5.952], [8.038, 4.017, 13.962], [8.537, 1.519, 5.293], [8.112, 7.9, 5.959], [5.745, 7.101, 8.717], [7.882, 7.853, 7.58], [10.353, 6.924, 7.828], [2.741, 6.582, 17.827], [1.641, 6.736, 12.234], [10.479, 7.782, 9.242], [9.535, 10.326, 10.57], [0.358, 5.822, 11.64], [10.394, 6.782, 10.437], [7.291, 6.694, 8.569], [4.309, 4.074, 6.865], [5.142, 3.114, 17.723], [8.815, 0.237, 13.347], [3.362, 9.729, 8.375], [4.557, 2.524, 7.178], [8.149, 4.062, 5.568], [8.451, 0.153, 7.441], [8.473, 1.536, 8.31], [9.533, 9.074, 9.56], [4.096, 10.219, 9.769], [7.405, 5.312, 7.721], [1.461, 8.42, 9.287], [3.285, 7.091, 7.941], [7.002, 2.208, 8.379], [9.685, 7.836, 5.525], [5.21, 8.374, 12.236], [1.686, 1.404, 10.846], [7.98, 6.72, 9.988], [3.132, 4.718, 12.69], [8.957, 1.834, 13.147], [0.476, 0.062, 15.321], [1.9, 3.687, 13.054], [8.863, 1.127, 9.833], [1.801, 2.344, 12.173], [4.376, 4.826, 8.3], [3.144, 6.158, 11.881], [9.13, 5.906, 12.262], [0.512, 0.302, 11.035], [0.601, 3.827, 9.524], [0.984, 4.418, 8.056], [3.076, 0.621, 10.64], [4.081, 7.196, 12.764], [9.368, 2.627, 7.55], [1.84, 0.931, 15.274], [7.318, 6.586, 5.395], [1.026, 5.926, 5.799], [5.529, 4.662, 5.94], [1.453, 10.028, 19.668], [3.902, 6.411, 21.885], [6.389, 1.164, 23.644], [3.902, 9.91, 21.887], [6.43, 2.986, 19.445], [6.432, 6.411, 21.687], [1.184, 6.407, 21.708], [5.267, 4.646, 19.932], [6.388, 4.662, 23.641], [3.59, 1.157, 23.705], [5.72, 1.178, 20.02], [8.829, 8.159, 23.707], [1.144, 4.657, 23.664], [6.389, 8.167, 23.637], [9.158, 2.904, 21.893], [9.424, 8.201, 16.279], [6.47, 9.811, 19.537], [4.039, 4.959, 17.825], [5.363, 6.468, 18.035], [2.549, 4.502, 19.209], [5.849, 1.726, 15.873], [6.431, 9.918, 21.683], [2.441, 6.408, 23.288], [0.196, 9.855, 18.16], [1.467, 6.441, 19.484], [9.358, 4.741, 18.276], [10.276, 1.156, 22.188], [9.53, 1.131, 18.195], [7.682, 9.909, 23.272], [0.071, 8.107, 20.079], [1.186, 9.909, 21.707], [9.227, 4.328, 16.262], [3.84, 5.152, 15.916], [2.44, 2.906, 23.287], [5.296, 9.807, 17.927], [10.273, 4.656, 22.19], [5.253, 8.135, 20.006], [7.682, 6.408, 23.274], [2.441, 9.908, 23.288], [9.158, 9.907, 21.891], [9.866, 0.963, 16.161], [2.449, 1.21, 19.378], [6.433, 2.907, 21.685], [1.416, 2.899, 19.636], [0.124, 2.943, 18.134], [8.175, 10.13, 18.497], [7.681, 2.905, 23.274], [3.589, 8.158, 23.704], [5.02, 4.66, 22.168], [9.377, 5.322, 14.538], [6.72, 6.36, 19.562], [1.186, 2.902, 21.705], [3.904, 2.909, 21.889], [9.241, 8.212, 18.51], [4.156, 8.141, 18.098], [7.917, 2.386, 18.106], [5.019, 8.162, 22.166], [5.021, 1.16, 22.168], [8.151, 6.45, 18.092], [1.145, 8.159, 23.665], [8.828, 4.655, 23.705], [6.841, 4.902, 11.503], [10.274, 8.158, 22.19], [7.808, 4.532, 19.631], [10.41, 1.17, 20.082], [1.035, 9.043, 15.725], [1.145, 1.16, 23.665], [8.831, 1.155, 23.706], [0.101, 4.721, 20.054], [9.159, 6.408, 21.895], [3.588, 4.66, 23.703], [2.6, 8.424, 19.434], [8.02, 2.334, 15.328], [0.564, 6.77, 15.171], [3.53, 2.226, 16.262], [7.654, 0.171, 14.468], [8.379, 3.446, 11.773], [4.87, 2.332, 16.579], [8.137, 7.793, 15.728], [0.473, 4.592, 13.078], [10.248, 10.198, 13.926], [5.739, 9.849, 15.48], [3.995, 8.387, 16.094], [5.25, 9.405, 13.426], [9.588, 3.788, 10.053], [0.186, 7.957, 15.701], [7.095, 8.4, 16.239], [7.762, 8.121, 19.893], [2.951, 6.845, 15.094], [8.198, 6.856, 14.762], [2.513, 2.117, 15.346], [1.279, 4.751, 10.715]]}, "structure_after_r2SCAN": {"cell_angstrom": [10.5, 10.5, 29.0], "elements": "Si Si Si O O Si O Si O O O O O Si O Si O Si O O O Si O O Si O O O O O Si Si Si O Si Si O Si O O O O Si O Si O O O O O Si Si O O O Si Si O O O Si O O Si O O O O O O O O Hf O O O Hf O O O O O O O O O O O Hf Hf O O O O Hf O Hf Hf Hf Hf Hf O O O O Hf O Hf O Hf Hf O O O O Hf O O Hf O Hf Hf Hf O O Hf Hf O Hf Hf O O O O Hf O O O O O O O O O Y O O O Y B B O O Y O O O B O O Y O B O", "tags": "10000010011110101010001000001111110011000001101000111111111011110110100012221221221222211111122111212121121212221121112221122111221221211122122111111111111111111111", "positions_angstrom": [[7.653, 6.265, 11.471], [4.351, 6.326, 8.876], [2.448, 8.462, 8.027], [2.838, 4.144, 6.187], [7.627, 9.33, 5.329], [5.653, 1.527, 7.776], [5.242, 0.656, 9.077], [7.677, 0.293, 6.023], [6.146, 0.677, 6.457], [2.274, 3.154, 14.512], [0.575, 6.485, 17.81], [1.415, 2.358, 9.541], [6.694, 7.476, 11.99], [7.079, 5.138, 6.129], [8.792, 9.923, 11.856], [1.261, 4.443, 6.436], [3.832, 6.222, 10.402], [0.442, 7.311, 6.377], [4.767, 9.025, 10.714], [1.574, 8.473, 6.643], [0.241, 3.421, 5.635], [9.214, 2.897, 5.952], [8.188, 3.952, 13.837], [8.537, 1.519, 5.293], [8.112, 7.9, 5.959], [5.745, 7.101, 8.717], [7.882, 7.853, 7.58], [10.353, 6.924, 7.828], [3.201, 6.633, 17.501], [1.706, 6.735, 12.184], [10.499, 7.782, 9.223], [9.599, 10.311, 10.501], [0.43, 5.812, 11.589], [10.439, 6.795, 10.424], [7.291, 6.694, 8.569], [4.309, 4.074, 6.865], [5.566, 3.134, 17.447], [9.12, 0.192, 13.254], [3.362, 9.729, 8.375], [4.557, 2.524, 7.178], [8.149, 4.062, 5.568], [8.451, 0.153, 7.441], [8.473, 1.536, 8.31], [9.555, 9.083, 9.472], [4.135, 10.192, 9.747], [7.405, 5.312, 7.721], [1.478, 8.42, 9.29], [3.285, 7.091, 7.941], [7.002, 2.208, 8.379], [9.685, 7.836, 5.525], [5.315, 8.361, 12.152], [1.759, 1.398, 10.793], [8.039, 6.705, 9.955], [3.221, 4.718, 12.627], [9.176, 1.786, 13.018], [0.894, 0.015, 15.075], [2.001, 3.68, 12.996], [8.852, 1.12, 9.839], [1.889, 2.34, 12.114], [4.376, 4.826, 8.3], [3.212, 6.183, 11.874], [9.214, 5.915, 12.22], [0.578, 0.302, 10.921], [0.641, 3.803, 9.507], [0.984, 4.418, 8.056], [3.146, 0.601, 10.643], [4.154, 7.24, 12.734], [9.368, 2.627, 7.55], [2.305, 0.822, 15.062], [7.318, 6.586, 5.395], [1.026, 5.926, 5.799], [5.529, 4.662, 5.94], [1.982, 10.078, 19.354], [4.473, 6.448, 21.58], [6.96, 1.201, 23.339], [4.473, 9.947, 21.581], [6.907, 3.007, 19.133], [7.002, 6.448, 21.382], [1.755, 6.444, 21.403], [5.789, 4.678, 19.655], [6.959, 4.699, 23.336], [4.16, 1.194, 23.4], [6.222, 1.212, 19.743], [9.4, 8.195, 23.402], [1.714, 4.694, 23.359], [6.96, 8.204, 23.332], [9.729, 2.941, 21.588], [9.709, 8.276, 16.035], [6.958, 9.851, 19.239], [4.501, 4.986, 17.493], [5.834, 6.469, 17.734], [3.038, 4.548, 18.898], [6.14, 1.712, 15.604], [7.002, 9.955, 21.378], [3.012, 6.445, 22.982], [0.706, 9.891, 17.864], [1.959, 6.489, 19.183], [9.859, 4.792, 18.002], [10.847, 1.192, 21.882], [10.028, 1.161, 17.913], [8.253, 9.946, 22.967], [0.594, 8.144, 19.782], [1.756, 9.946, 21.402], [9.551, 4.272, 16.062], [4.199, 5.157, 15.622], [3.011, 2.943, 22.982], [5.682, 9.899, 17.709], [10.844, 4.692, 21.885], [5.781, 8.148, 19.708], [8.252, 6.445, 22.969], [3.011, 9.945, 22.983], [9.729, 9.943, 21.586], [10.334, 0.966, 15.91], [2.972, 1.259, 19.064], [7.004, 2.944, 21.38], [1.929, 2.933, 19.324], [0.594, 2.979, 17.856], [8.688, 10.17, 18.27], [8.252, 2.942, 22.968], [4.16, 8.195, 23.399], [5.591, 4.697, 21.863], [9.512, 5.305, 14.369], [7.206, 6.383, 19.255], [1.757, 2.939, 21.4], [4.475, 2.946, 21.584], [9.721, 8.266, 18.254], [4.658, 8.166, 17.834], [8.338, 2.322, 17.788], [5.59, 8.199, 21.861], [5.592, 1.197, 21.862], [8.647, 6.488, 17.818], [1.716, 8.196, 23.36], [9.398, 4.692, 23.4], [6.935, 4.853, 11.448], [10.845, 8.195, 21.884], [8.306, 4.534, 19.299], [10.96, 1.202, 19.782], [1.37, 8.947, 15.438], [1.716, 1.196, 23.359], [9.402, 1.191, 23.401], [0.624, 4.768, 19.759], [9.73, 6.444, 21.59], [4.159, 4.696, 23.397], [3.105, 8.447, 19.157], [8.324, 2.305, 15.209], [0.73, 6.715, 14.95], [3.852, 2.291, 16.066], [8.04, 0.079, 14.439], [8.35, 3.282, 11.643], [5.204, 2.339, 16.337], [8.371, 7.816, 15.628], [0.585, 4.576, 13.015], [10.621, 10.203, 13.693], [6.049, 9.885, 15.285], [4.365, 8.442, 15.872], [5.467, 9.46, 13.266], [9.629, 3.752, 10.033], [0.426, 7.928, 15.433], [7.372, 8.443, 16.208], [8.257, 8.149, 19.61], [3.162, 6.898, 15.057], [8.355, 6.844, 14.701], [2.814, 2.092, 15.186], [1.325, 4.746, 10.66]]}, "run_times": ["melt and quench of 2 cells with the learned potential PET-MAD, 64 runs (164 atoms): 2,114 to 5,485 s each on 4 vCPUs (AMD EPYC, Intel Xeon).", "r²SCAN relaxation, 128 runs (164 atoms): 118 to 1,173 s each on 16 vCPUs (AMD EPYC, Intel Xeon).", "HSE06 single point, 4 runs (164 atoms): 602 to 1,145 s each on 16 vCPUs (Intel Xeon)."]}